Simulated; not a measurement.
{"formula": "Cs2Cd3Te4", "space_group": "Ibam", "property": "relaxed structure and ground state", "method": {"name": "LDA", "program": "dft", "in_general": "The crystal is relaxed with density functional theory in a plane-wave PAW code, using LDA, the local density approximation, with spin. DFT starts from a learned potential's guess (PET-MAD or PET-OMat) where that lies near the starting structure, and from the starting structure too where the guess goes far. A few collinear magnetic orders are tried wherever a moment survives, and the relaxation keeps the starting symmetry unless such an order lowers it. All this is at 0 K, for perfectly ordered crystals, without zero-point energy, spin–orbit coupling, a Hubbard U or long-range dispersion forces.", "caveats": ["Spin–orbit coupling, which is left out, may narrow this gap. In our tests on 257 tellurides, pooled over methods from PBE and r²SCAN to hybrids and G₀W₀, it took 0.2 eV off the gap in the median, and up to 0.6.", "Its PAW files were made for PBE, and in tests two programs' LDA formation energies typically differed by 0.01 eV per atom, and by 0.02 in oxides."]}, "structure": {"cell": {"a": 6.57, "b": 12.909, "c": 14.993}, "sites": [["Cs", "8j", 0.2311, 0.3774, 0], ["Cd", "4a", 0, 0, 0.25], ["Cd", "8g", 0, 0.2702, 0.25], ["Te", "16k", 0.2274, 0.8703, 0.3618]], "relaxed_in": "LDA", "starting_structure": "a measured one from the Crystallography Open Database", "before_relaxation": {"space_group": "Ibam", "cell": {"a": 6.667, "b": 13.01, "c": 15.39}, "sites": [["Cs", "8j", 0.2312, 0.378, 0], ["Cd", "4a", 0, 0, 0.25], ["Cd", "8g", 0, 0.2719, 0.25], ["Te", "16k", 0.2264, 0.8697, 0.3593]]}}, "values": {"volume_Å3_per_atom": 35.33, "density_g_per_cm3": 5.82, "formation_energy_eV_per_atom": -0.692, "band_gap_eV": 1.53, "least_direct_gap_eV": 1.53, "magnetic_order": "none"}, "measured": ["Measured at an unlisted temperature: a = 6.667 Å, b = 13.010 Å and c = 15.390 Å (Narducci and Ibers, Journal of Alloys and Compounds 306, 170, 2000; COD 1521662). The relaxed volume is 4.7% smaller. In the measured cell, the relaxed fractional coordinates put every atom within 0.04 Å of its measured place."], "notes_on_the_results": {"notes": ["Relaxed Cs₂Cd₃Te₄: space group Ibam, 18 atoms in the primitive cell, 35.33 Å³ per atom, 5.82 g/cm³", "Neighbours: Cs has 8 Te (2 at 3.81, 4 at 3.87 and 2 at 3.91 Å) [CsTe₈ cube]. Cd1 has 4 Te at 2.80 Å and 2 Cd at 3.49 Å [CdTe₄ tetrahedron, angles 107 to 116°]. Cd2 has 4 Te (2 at 2.77 and 2 at 2.89 Å) and 3 Cd (2 at 3.33 and 1 at 3.49 Å) [CdTe₄ tetrahedron, angles 102 to 124°]. Te has 3 Cd (1 at 2.77, 1 at 2.80 and 1 at 2.89 Å) and 4 Cs (1 at 3.81, 2 at 3.87 and 1 at 3.91 Å).", "Formation energy: −0.692 eV per atom, from bcc Cs (space group Im-3m), hcp Cd (space group P6_3/mmc) and trigonal Te (space group P3_121).", "Magnetism: no moments survive from a start with parallel spins.", "Band gap (LDA): 1.53 eV, direct, at Γ. Spin–orbit coupling, which is left out, may narrow this gap. In our tests on 257 tellurides, pooled over methods from PBE and r²SCAN to hybrids and G₀W₀, it took 0.2 eV off the gap in the median, and up to 0.6."]}, "run_times": {"this_calculation": ["LDA single point (18 atoms, 24 k-points, spin-polarised): 85 s on 4 vCPUs (Intel Xeon).", "LDA relaxation (18 atoms, 24 k-points, 7 steps): 46 s on 4 vCPUs (Intel Xeon).", "LDA relaxation (18 atoms, 81 k-points, 2 steps): 9 s on 16 vCPUs (AMD EPYC).", "LDA single point with band energies (18 atoms, 24 k-points, bands at 58 k-points): 17 s on 16 vCPUs (AMD EPYC).", "LDA single point with band energies (18 atoms, 24 k-points, bands at 4 k-points): 25 s on 4 vCPUs (Intel Xeon).", "Together these used 17 vCPU-minutes."]}}